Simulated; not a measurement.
{"formula": "FeAl3", "space_group": "Cmcm", "property": "relaxed structure and formation energy", "method": {"name": "r²SCAN", "program": "dft", "known_error": "On magnetic metals in our tests, it missed measured formation enthalpies by 0.08 eV per atom and volumes by 2% on average. Its competing phases and elements may have used any of our builds. Put on one zero, their energies agreed within 0.13 meV per atom in nine of ten, but about one magnetic run in fifty ended in another state."}, "notes": ["A learned potential took the relaxation's first steps, and DFT finished it. No distortion of lower symmetry was looked for, except any that an order of spins or orbitals brings, so the crystal may be unstable against one.", "The hull is built from a list of measured and predicted phases of these elements, in the same method. Most of those were relaxed by a learned potential and then loosely by DFT, which in a few left the potential's cell as it was.", "In our tests the cohesive energies of 22 transition metals missed by 0.4 eV per atom on average, and a compound carries its elements' errors in proportion.", "The states at the Fermi level are averaged over about 0.1 eV.", "A label such as Al1 counts that element's sites, in the structure's order.", "The formation energy is relative to ferromagnetic bcc Fe and fcc Al.", "r²SCAN puts the magnetic metals Cr, Fe and Co too low in energy beside many of their compounds, so one that has been made can seem unstable, most of all where that element is among its competing phases. In our tests, the formation energies of CoSb, Co₂P, Zr₂Co, HfCo₂, FeGe, FeSi and Cr₃Si lay about 0.1 to 0.2 eV per atom above measured ones, but those of Pt's alloys with Cr or Fe (CrPt₃, FePt, FePt₃ and Fe₃Pt) lay about as far below.", "r²SCAN can give a metal moments that are too large, or that the real one lacks, and can choose the wrong order."], "values": {"formation_energy_eV_per_atom": -0.168, "energy_above_hull_meV_per_atom": 58, "cohesive_energy_eV_per_atom": 4.03, "band_gap_eV": 0.0, "states_at_fermi_level_per_eV_per_atom": 0.23, "unenhanced_sommerfeld_coefficient_mJ_per_K2_per_mol_of_atoms": 0.54, "density_g_per_cm3": 4.04, "volume_Å3_per_atom": 14.06, "magnetic_order": "antiferromagnetic", "kind_of_order_is_decided_in_this_method": true, "net_moment_μB_per_formula_unit": 0.0, "dimensions_of_bonding": 3, "is_polar": false, "nearest_neighbours_Å": {"Fe–Al": 2.45}, "neighbours": {"Fe": "9 Al at 2.45 to 2.62 Å", "Al1": "3 Fe (2 at 2.48 and 1 at 2.62 Å) and 10 Al (4 at 2.81, 4 at 2.96 and 2 at 3.01 Å)", "Al2": "3 Fe (2 at 2.45 and 1 at 2.61 Å) and 9 Al at 2.60 to 3.01 Å"}, "shortest_distances_of_other_pairs_Å": {"Fe–Fe": 3.01}, "lowest_mixture_of_other_formulas": [{"formula": "Fe4Al13", "space_group": "C2/m", "share_of_atoms": 0.85, "formation_energy_eV_per_atom": -0.221, "structure_is_from": "the Materials Project"}, {"formula": "FeAl2", "space_group": "I4/mmm", "share_of_atoms": 0.15, "formation_energy_eV_per_atom": -0.251, "structure_is_by_analogy": true}], "energy_above_that_mixture_meV_per_atom": 58}, "measured": ["Measured on FeAl3 (monoclinic, C2/m): density 3.95 g/cm³.", "Measured on Al3Fe (C2/m): density 3.896 g/cm³.", "Measured on FeAl3 (C2/m): formation enthalpy -25 kcal/mol (298 K).", "Measured on Al3Fe (C2/m): formation enthalpy -112 kJ/mol.", "Measured on FeAl3 (C2/m): formation enthalpy -112.1 kJ/mol (298 K)."], "structure": {"cell": {"a": 3.007, "b": 9.192, "c": 8.14}, "sites": [["Fe", "4c", 0, 0.2432, 0.25], ["Al", "4c", 0, 0.9581, 0.25], ["Al", "8f", 0, 0.3592, 0.543]], "relaxed_in": "r²SCAN", "before_relaxation": {"source": "a calculated one from the Alexandria database", "space_group": "Cmcm", "cell": {"a": 3.01, "b": 9.268, "c": 8.086}, "sites": [["Fe", "4c", 0, 0.2419, 0.25], ["Al", "4c", 0, 0.9563, 0.25], ["Al", "8f", 0, 0.3589, 0.5422]]}}, "notes_on_the_results": {"notes": ["Another structure of this formula, one built by analogy with a form of FeGa₃, in space group P4_2/mnm, lies 39 meV per atom below the crystal. That structure has a formation energy of −0.207 eV per atom and 15.2 Å³ per atom, and is listed with 16 atoms in its primitive cell. On its own mesh of k-points, that structure's gap is 0.3 eV in r²SCAN (a full calculation, which looks between those k-points, may find it up to 1 eV narrower, or closed).", "It has no gap, as the valence and conduction bands overlap, by at least 0.52 eV."]}, "run_times": {"relaxation_and_ground_state": ["The learned potential PET-OMat, first guess at the structure, which DFT may not use (8 atoms): 8 s on 4 vCPUs (Intel Xeon).", "r²SCAN single point, 15 runs (8 atoms): from 10 s (432 k-points, light settings) to 31 s (432 k-points, spin-polarised, light settings) on 4 vCPUs (AMD EPYC), summing to 4.1 min.", "r²SCAN single point, 24 runs (spin-polarised): from 6 s (16 atoms, 192 k-points, light settings) to 38 s (32 atoms, 144 k-points, light settings) on 16 vCPUs (AMD EPYC), summing to 5.5 min.", "r²SCAN relaxation, 9 runs: from 7 s (8 atoms, 384 k-points, 7 steps) to 31 s (32 atoms, 96 k-points, spin-polarised, 8 steps) on 16 vCPUs (AMD EPYC), summing to 2.8 min.", "r²SCAN relaxation, 2 runs (8 atoms, 324 k-points, spin-polarised, 5 steps): 2.4 to 2.9 min each on 16 vCPUs.", "r²SCAN single point with band energies, 3 runs (32 atoms, 240 k-points, spin-polarised): from 38 s (bands at 24 k-points) to 92 s (bands at 116 k-points) on 16 vCPUs (AMD EPYC), summing to 2.8 min.", "Together these used 4.7 vCPU-hours."]}}